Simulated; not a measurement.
{"formula": "PrNHCl", "space_group": "P6_3mc", "property": "refractive index and optical absorption", "method": {"name": "r²SCAN by independent particles, moved to HSE06's gap, without excitons, local fields, phonons or spin–orbit coupling", "program": "our DFT code", "known_error": "We have no test with 4f electrons held in the core, and in our tests on 54 other crystals with direct gaps over 1.2 eV, it missed the refractive index measured below the gap by 3% on average."}, "notes": ["The 4f electrons of Pr are held in the core, so every transition from or to them is missing, and the real crystal can absorb light below these onsets.", "The onsets rest on HSE06's gap, which is too narrow in such halides, and leave out excitons, which lower a real edge and so take back part of that error. In our tests on five, that gap lay from 1.5 eV under the measured edge of absorption to 0.3 above it.", "Coordinates of k are in the reciprocal axes of the conventional cell.", "The remaining notes are on the crystal's structure and ground state.", "Pr is calculated as trivalent, with its 4f electrons held in the core, so their moment and levels are left out. Its PAW file is pslibrary's, regenerated with an added f projector that was set by agreement with VASP.", "The gap in r²SCAN is usually too narrow, but the 4f levels that are left out, above all Pr's and Tb's, can really lie inside a wide gap, and make the real one narrower still."], "structure": {"cell": {"a": 4.039, "c": 10.238}, "sites": [["Pr", "2b", "1/3", "2/3", 0], ["N", "2a", 0, 0, 0.0574], ["H", "2a", 0, 0, 0.1575], ["Cl", "2b", "1/3", "2/3", 0.3063]], "relaxed_in": "r²SCAN", "starting_structure": "a calculated one, made by putting other elements into a structure from the Materials Project or the Crystallography Open Database and relaxing it with the learned potential PET-OMat"}, "values": {"refractive_index_at_long_wavelengths": 1.98, "electronic_permittivity": 3.93, "refractive_index_at_589_nm": 2.03, "refractive_index_at_589_nm_by_polarisation": {"across c": 2.11, "along c": 1.87}, "birefringence_at_long_wavelengths": 0.213, "birefringence_at_589_nm": 0.241, "abbe_number": 28, "onset_of_direct_absorption_at_1_per_μm_eV": 4.95, "onset_above_band_gap_eV": 0.09, "onset_of_direct_absorption_at_10_per_μm_eV": 5.15, "direct_absorption_at_589_nm_per_μm": 0, "efficiency_of_an_ideal_solar_cell_0.5_μm_thick_by_direct_absorption_percent": 0.0}, "ground_state": {"method": "r²SCAN", "program": "our DFT code", "energy_above_hull_meV_per_atom": 0, "magnetic_order_without_4f_moments": "none"}, "notes_on_the_results": {"notes": ["Every transition is moved up by 0.78 eV, which makes the least direct gap 4.95 eV, as in HSE06. The band gap in HSE06 is 4.86 eV, and without phonons nothing is absorbed between the two.", "The transition across r²SCAN's least direct gap, at a point near k = (0.34, 0.33, 0), is weak: its Kane energy 2|p|²/m is 0.29 eV, as a mean over polarisations (0.41 across c and 0.05 along c). Several states lie at each end, and the Kane energy is summed over those at one end. The first transition at that point whose mean Kane energy is 1 eV or more lies 0.32 eV higher.", "The polarisations' onsets lie close together: their spread, from where one reaches 1 per μm to where all do, is 0.07 eV.", "Up to 12 eV, the mean ε₂, smoothed by 0.1 eV, has 6 peaks, of which the lowest in energy and the most prominent are 4.4 at 5.7 eV, 4.6 at 6.7 eV, 7.3 at 7.9 eV and 6.8 at 8.9 eV."]}, "run_times": {"this_property": ["Our DFT code, HSE06 single point with band energies (8 atoms, 50 k-points, bands at 6 k-points): 46 s on 16 vCPUs (Intel Xeon).", "Our DFT code, r²SCAN single point with independent-particle optics, 2 runs (8 atoms, 147 k-points): 16 s (1 k-point for the optics, 27 empty bands) and 3.0 min (40 empty bands, k·p interpolation between the k-points) on 4 vCPUs (Intel Xeon).", "Together these used 25 vCPU-minutes."]}}